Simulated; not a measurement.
{"formula": "InSb", "space_group": "F-43m", "property": "a calculation that gave no result", "of": {"calculation": "a search for hops corrected by DFT", "settings": {"ion": "Sb", "by": "vacancy", "directions": 1}}, "method": {"name": "a search for hops corrected by DFT, for the crystal as relaxed in r²SCAN+rVV10", "program": "UPET 0.3.1, and the DFT code"}, "notes": ["The remaining notes are on the crystal's structure and ground state.", "With spin–orbit coupling a gap in r²SCAN+rVV10 is usually too narrow, so it needn't be nearer the real one than the gap without."], "caution": "The crystal's structure or ground state is in some doubt; see the notes after the results.", "structure": {"cell": {"a": 6.522}, "sites": [["In", "4a", 0, 0, 0], ["Sb", "4c", 0.25, 0.25, 0.25]], "relaxed_in": "r²SCAN+rVV10", "starting_structure": "a measured one from the Crystallography Open Database"}, "ground_state": {"method": "r²SCAN+rVV10", "program": "dft", "energy_above_hull_meV_per_atom": 0, "magnetic_order": "none"}, "notes_on_the_results": {"notes": ["No barrier is given for Sb by vacancies, since DFT moves the saddle's atoms so far from the learned potential's places that it may be another one. The search ran in the learned potential PET-MAD, in a supercell of 54 atoms that repeats every 13.8 Å, with the crystal's lattice held. The vacancy is made by removing Sb³⁻, against a uniform background charge. The crystal's gap is too narrow to tell whether the vacancy keeps that charge, or passes some of it to the bands. Energies are counted from the vacancy's lowest form, and the potential's values, in the same supercell, are in brackets. Those come from structures that the potential relaxed and DFT didn't. The hop calculated in r²SCAN+rVV10 is one of 4.61 Å along ⟨110⟩, with its saddle at 0.64 eV (1.73). The potential's own energies, on structures that it relaxed and DFT didn't, give 1.73 eV in this supercell. Taken as they stand, DFT's give a path in all three directions at 0.64 eV. That figure fails a check, so it may be far off, and doesn't count as a value. In the supercell the potential has 1.73 eV for the saddle that limits its own easiest path, and on the same structures, with no atom moved, a second potential, PET-OMat, has 1.16 eV.", "The remaining notes are on the crystal's structure and ground state.", "In r²SCAN+rVV10, a gap as narrow as this crystal's is often half the real one, or less."]}, "run_times": {"this_calculation": ["The learned potential PET-MAD, relaxations and nudged elastic bands for a vacancy's hops (53 atoms, at least 1 path, minima and saddles relaxed again with 323 atoms): 7.3 min on 16 vCPUs (AMD EPYC).", "The learned potential PET-MAD, finite-difference Hessian to precondition DFT's steps, 2 runs (53 atoms): 53 to 54 s each on 4 vCPUs (AMD EPYC).", "r²SCAN+rVV10 single point, 8 runs (53 atoms, 4 k-points, charged cell): 46 s to 3.1 min each on 16 vCPUs, summing to 11 min.", "Together these used 4.9 vCPU-hours."]}}